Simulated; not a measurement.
{"formula": "Mg3MnS4", "space_group": "P2/c", "property": "lattice thermal conductivity", "of": {"temperature_K": 600}, "method": {"name": "the phonons' Boltzmann equation with three-phonon, four-phonon and isotope scattering but none by spins, and wave-like tunnelling between branches, on forces from r²SCAN", "program": "The DFT code, phono3py 4.13 and FourPhonon 1.3, with our own scripts for the force constants", "known_error": "In our test of r²SCAN near 300 K on 7 crystals with such strongly damped phonons, it was typically a factor of 1.4 from the measured value, and mostly too low. None of those was a metal or a magnet, or held hydrogen."}, "notes": ["The crystal is taken as perfectly ordered, and any mixing of its elements on one kind of site, as in a solid solution, would usually lower the conductivity, and greatly if their masses differ widely.", "The conductivity is a mean over directions, for the perfect lattice as it is at 0 K, whether or not that survives to this temperature.", "The force constants were fitted to the forces in 46 randomly displaced supercells, with Born charges found by perturbation theory with PBEsol+U, on the crystal as relaxed in that, with a U of 3.9 eV on Mn.", "The forces are those of the antiferromagnetic state that was calculated, at 0 K. Heat that the spins carry is left out, and so is their scattering of phonons. That scattering would lower the lattice's part, above all where the spins are disordered. In our test at 300 K, MnF₂, MnO and MnTe, and NiO and Fe₂O₃ with a U, came out at 0.7 to 1.4 times their measured conductivities, but Cr₂O₃ at 3.4 times.", "The strongest bonds set the cubic forces' share, which says little of a loosely held atom.", "The carriers' medians are weighted by the heat that each mode carries, and that of the free path needn't be the product of the other two. These medians follow whichever modes still carry the heat, so more scattering can raise them.", "Branches are counted from the lowest at each wavevector.", "The phonons' mesh has 567 wavevectors, and a listed mode's share of the heat is that of all its equivalent wavevectors together. The modes nearest Γ also stand for the longer waves that the mesh misses, so their shares, and those of the lowest frequencies, depend on the mesh. The four-phonon rates are sampled at random, so the lifetime and share of a mode that is scattered mostly that way can be far off.", "Tunnelling between branches is in the conductivity, and is left out of the shares of the heat and of the medians.", "This cell is nearly made up of copies of a smaller one, whose branches it folds together, so tunnelling's share isn't settled. In our test, on structures that a learned potential relaxed and with its forces, practically pure MgO, Si and AlN in cells of 16 to 64 atoms got 11 to 25% less conductivity than in their own cells, and up to 22% of it counted as tunnelling, against under 1%.", "An element's sites are numbered in the order in which the structure lists them.", "The heat capacity and the diffusivity too are the vibrations' alone.", "Wavevectors q are in the reciprocal axes of the conventional cell.", "The remaining notes are on the crystal's structure and ground state.", "r²SCAN can choose the wrong magnetic order, or give one to a crystal that really has none."], "caution": "Some of these results are doubtful; see the notes after them.", "structure": {"cell": {"a": 6.371, "b": 7.359, "c": 6.372, "beta": 109.46}, "sites": [["Mg", "2e", 0, 0.1249, 0.25], ["Mg", "2e", 0, 0.6254, 0.25], ["Mg", "2f", 0.5, 0.3746, 0.25], ["Mn", "2f", 0.5, 0.8741, 0.25], ["S", "4g", 0.2502, 0.3751, 0.4999], ["S", "4g", 0.2503, 0.1247, 0.0001]], "relaxed_in": "r²SCAN", "starting_structure": "a calculated one from the Alexandria database"}, "values": {"conductivity_W_per_m_K": 2.8, "conductivity_by_axis_W_per_m_K": {"a": 2.9, "b": 2.9, "c": 2.9}, "principal_conductivities_W_per_m_K": [2.6, 2.9, 3.0], "isotopically_pure_conductivity_W_per_m_K": 2.8, "conductivity_in_100_nm_grains_W_per_m_K": 2.2, "conductivity_by_axis_within_one_100_nm_grain_W_per_m_K": {"a": 2.1, "b": 2.1, "c": 2.2}, "frequency_below_which_heat_is_carried_in_100_nm_grains_cm-1": {"50%": 86, "90%": 260}, "percent_of_heat_by_the_lowest_three_branches_in_100_nm_grains": 58, "lattice_thermal_diffusivity_mm2_per_s": 1.2, "isochoric_heat_capacity_MJ_per_m3_K": 2.3, "heat_carriers": {"median_free_path_nm": 20, "median_speed_km_per_s": 4.0, "median_lifetime_ps": 3.8, "percent_of_heat_capacity_that_carries_half_the_heat": 0.3}, "frequency_below_which_heat_is_carried_cm-1": {"50%": 58, "90%": 232}, "percent_of_heat_by_frequency_cm-1": {"0 to 50": 44, "50 to 100": 27, "100 to 150": 4, "150 to 200": 10, "200 to 250": 8, "250 to 300": 5, "over 300": 3}, "percent_of_heat_by_branch": {"1": 17, "2": 36, "3": 19, "4": 0, "5": 1, "6": 0, "7 to 48": 27}, "modes_that_carry_the_most_heat": [{"branch": 2, "at": "q = (0, 1/7, 0)", "equivalent_wavevectors": 2, "frequency_cm-1": 28, "speed_km_per_s": 4.2, "lifetime_ps": 95, "percent_of_heat": 8.4}, {"branch": 2, "at": "q = (1/9, 0, −1/9)", "equivalent_wavevectors": 2, "frequency_cm-1": 31, "speed_km_per_s": 4.1, "lifetime_ps": 78, "percent_of_heat": 6.1}, {"branch": 1, "at": "q = (1/9, 0, −1/9)", "equivalent_wavevectors": 2, "frequency_cm-1": 30, "speed_km_per_s": 4.1, "lifetime_ps": 71, "percent_of_heat": 5.4}, {"branch": 3, "at": "q = (1/9, 0, 0)", "equivalent_wavevectors": 2, "frequency_cm-1": 44, "speed_km_per_s": 7.0, "lifetime_ps": 19, "percent_of_heat": 4.1}, {"branch": 3, "at": "q = (0, 0, 1/9)", "equivalent_wavevectors": 2, "frequency_cm-1": 44, "speed_km_per_s": 7.0, "lifetime_ps": 16, "percent_of_heat": 3.5}, {"branch": 2, "at": "q = (1/9, 1/7, 0)", "equivalent_wavevectors": 4, "frequency_cm-1": 38, "speed_km_per_s": 4.1, "lifetime_ps": 23, "percent_of_heat": 3.1}, {"branch": 2, "at": "q = (0, 1/7, 1/9)", "equivalent_wavevectors": 4, "frequency_cm-1": 38, "speed_km_per_s": 4.0, "lifetime_ps": 23, "percent_of_heat": 3.0}, {"branch": 3, "at": "q = (1/9, 1/7, −1/9)", "equivalent_wavevectors": 4, "frequency_cm-1": 68, "speed_km_per_s": 6.7, "lifetime_ps": 5.5, "percent_of_heat": 1.9}], "heat_capacity_weighted_anharmonic_linewidth_percent_of_frequency": 5.8, "that_linewidth_without_four_phonon_scattering_percent": 3.6, "cubic_forces_at_classical_thermal_displacements_percent_of_harmonic": 27, "four_phonon_percent_of_heat_carrying_phonons_scattering": 20, "tunnelling_percent_of_conductivity": null}, "ground_state": {"method": "r²SCAN", "program": "dft", "energy_above_hull_meV_per_atom": 19, "magnetic_order": "antiferromagnetic"}, "notes_on_the_results": {"notes": ["The direction of the lowest principal value lies 30° from the normal to b and c.", "The conductivity would be 23% higher without four-phonon scattering, and 1% higher in the relaxation-time approximation.", "Our own correction for the longest sound waves, which phono3py's mesh samples poorly, gives 13% of the conductivity.", "The grains' walls are taken to scatter every phonon. The conductivity in grains includes 0.79 W/(m K) of tunnelling, which was calculated again with the walls' scattering added to the modes' widths. The values by axis within one grain include tunnelling.", "Tunnelling isn't calculated again for the mean values without four-phonon scattering and with one isotope of each element, but is held at 0.79 W/(m K).", "By the fitted force constants, the lowest optical mode at Γ is 105 cm⁻¹, with 74% of its kinetic energy on Mn, 13% on Mg and 13% on S; and the lowest mode of the waves that double the cell, at q = (0, 1/2, 0), is 84 cm⁻¹, moving the atoms mostly along c, with 57% of its kinetic energy on Mn, 29% on S (25% on S2) and 14% on Mg (11% on Mg1). A mode can be low because its atoms are heavy, so these shares needn't show which atom is held most loosely.", "At 600 K its phonons are strongly damped. Heat then also shifts their frequencies, which is left out, and can change the value by a third or more.", "A separate calculation of its harmonic spectrum, by frozen waves, found no imaginary mode at its own wavevectors.", "The remaining notes are on the crystal's structure and ground state.", "Without a U, the gap in r²SCAN of a compound with moments on an open d shell can be several times too narrow."]}, "run_times": {"this_property": ["Drawing of randomly displaced supercells: 2 s on 4 vCPUs (AMD EPYC).", "r²SCAN single point, 50 runs (spin-polarised): from 26 s (96 atoms, 4 k-points) to 2.2 min (160 atoms, 6 k-points) on 16 vCPUs (AMD EPYC), summing to 51 min.", "PBEsol+U single point, 2 runs (32 atoms, spin-polarised): 8 s (24 k-points) and 18 s (81 k-points) on 16 vCPUs (AMD EPYC).", "PBEsol+U relaxation (32 atoms, 24 k-points, spin-polarised, 5 steps): 16 s on 16 vCPUs (AMD EPYC).", "PBEsol+U single point with band energies, 5 runs (32 atoms, 81 k-points, spin-polarised): from 23 s (bands at 17 k-points) to 40 s (bands at 56 k-points) on 16 vCPUs (AMD EPYC), summing to 2.7 min.", "PBEsol+U DFPT permittivity and Born charges with their ground state (32 atoms, 36 k-points, further k-points of its own for the field's response, spin-polarised): 90 s on 16 vCPUs (AMD EPYC).", "phono3py and FourPhonon, phonon Boltzmann transport with three-phonon scattering and randomly sampled four-phonon processes, after a fit of force constants to given forces (16 atoms, 567 three-phonon q-points): 8.2 min on 16 vCPUs (AMD EPYC).", "Together these used 17 vCPU-hours."]}}